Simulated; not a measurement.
{"formula": "MgPd4Cu", "space_group": "C2/m", "property": "relaxed structure and formation energy", "method": {"name": "r²SCAN", "program": "dft", "known_error": "On alloys and other crystals with few anions or none in our tests, it missed measured formation enthalpies by 0.05 eV per atom and volumes by 1.5% on average. Its competing phases and elements may have used any of our builds. Put on one zero, their energies agreed within 0.13 meV per atom in nine of ten, but about one magnetic run in fifty ended in another state."}, "notes": ["A learned potential took the relaxation's first steps, and DFT finished it. No distortion of lower symmetry was looked for, except any that an order of spins or orbitals brings, so the crystal may be unstable against one.", "The hull is built from a list of measured and predicted phases of these elements, in the same method. Most of those were relaxed by a learned potential and then loosely by DFT, which in a few left the potential's cell as it was.", "In our tests the cohesive energies of 22 transition metals missed by 0.4 eV per atom on average, and a compound carries its elements' errors in proportion.", "The states at the Fermi level are averaged over about 0.1 eV.", "A label such as Pd1 counts that element's sites, in the structure's order.", "The formation energy is relative to hcp Mg, fcc Pd (ferromagnetic in r²SCAN, unlike the real metal; the moments lower that metal by about 10 meV per Pd atom) and fcc Cu.", "Our list of phases has no other structure of this formula, so none was compared."], "values": {"formation_energy_eV_per_atom": -0.323, "energy_above_hull_meV_per_atom": 36, "cohesive_energy_eV_per_atom": 3.99, "band_gap_eV": 0.0, "states_at_fermi_level_per_eV_per_atom": 0.45, "unenhanced_sommerfeld_coefficient_mJ_per_K2_per_mol_of_atoms": 1.05, "density_g_per_cm3": 9.82, "volume_Å3_per_atom": 14.47, "magnetic_order": "none", "dimensions_of_bonding": 3, "is_polar": false, "nearest_neighbours_Å": {"Pd–Cu": 2.61, "Mg–Pd": 2.63}, "neighbours": {"Mg": "8 Pd (4 at 2.63 and 4 at 2.67 Å), 2 Cu at 2.84 Å and 2 Mg at 2.87 Å [cuboctahedron]", "Pd1": "2 Cu at 2.64 Å, 2 Mg at 2.67 Å and 8 Pd at 2.78 to 2.90 Å [cuboctahedron]", "Pd2": "2 Cu at 2.61 Å, 2 Mg at 2.63 Å and 8 Pd at 2.78 to 2.90 Å [cuboctahedron]", "Cu": "8 Pd (4 at 2.61 and 4 at 2.64 Å), 2 Mg at 2.84 Å and 2 Cu at 2.87 Å [cuboctahedron]"}, "lowest_mixture_of_other_formulas": [{"formula": "MgPd3", "space_group": "I4/mmm", "share_of_atoms": 0.4, "formation_energy_eV_per_atom": -0.471, "structure_is_from": "the Materials Project"}, {"formula": "MgPd6Cu5", "space_group": "Cmmm", "share_of_atoms": 0.4, "formation_energy_eV_per_atom": -0.258, "structure_is_from": "OQMD"}, {"formula": "MgPd5", "space_group": "Cmmm", "share_of_atoms": 0.2, "formation_energy_eV_per_atom": -0.334, "structure_is_from": "Alexandria"}], "energy_above_that_mixture_meV_per_atom": 36}, "structure": {"cell": {"a": 11.026, "b": 2.87, "c": 5.682, "beta": 105}, "sites": [["Mg", "2a", 0, 0, 0], ["Pd", "4i", 0.3384, 0, 0.1742], ["Pd", "4i", 0.3432, 0, 0.6666], ["Cu", "2c", 0, 0, 0.5]], "relaxed_in": "r²SCAN", "before_relaxation": {"source": "a calculated one from the Alexandria database", "space_group": "C2/m", "cell": {"a": 11.299, "b": 2.879, "c": 5.718, "beta": 104.8}, "sites": [["Mg", "2a", 0, 0, 0], ["Pd", "4i", 0.338, 0, 0.173], ["Pd", "4i", 0.3424, 0, 0.6666], ["Cu", "2c", 0, 0, 0.5]]}}, "notes_on_the_results": {"notes": ["No lower state came from starting with parallel spins."]}, "run_times": {"relaxation_and_ground_state": ["The learned potential PET-MAD, first guess at the structure, which DFT may not use (6 atoms): 13 s on 4 vCPUs (AMD EPYC).", "r²SCAN single point, 5 runs (6 atoms): from 9 s (432 k-points, light settings) to 25 s (972 k-points) on 4 vCPUs (AMD EPYC), summing to 82 s.", "r²SCAN relaxation, 2 runs (6 atoms): 11 s (525 k-points, 7 steps) and 13 s (972 k-points, 4 steps) on 16 vCPUs (AMD EPYC).", "r²SCAN single point with band energies (6 atoms, 525 k-points, bands at 614 k-points): 10 s on 16 vCPUs (AMD EPYC).", "Together these used 15 vCPU-minutes."]}}